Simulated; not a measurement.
{"formula": "Fe3Zn", "space_group": "Cmmm", "property": "optical response and colour of a metal", "method": {"name": "r²SCAN", "program": "dft", "known_error": "In our tests on 21 metals, its reflectance near 633 nm missed the measured one by 4 percentage points in the median, but by 19 to 28 in copper, TiN and AuAl₂, and in an earlier test by 38 in VN."}, "notes": ["The spectrum is that of independent particles, without local fields or spin–orbit coupling. The free electrons' damping isn't calculated, but taken as 0.1 eV. The transitions between bands are smeared by 0.1 eV, and their lifetimes, which would smooth peaks and dips, are left out.", "A reflectance is a flat surface's at normal incidence, and the colour is that of its mirror reflection in daylight. They and ε are means over polarisations. The film is free-standing and has that mean ε, and the sunlight is AM1.5G. The sphere is far smaller than the wavelength, and a value for a range is a mean over photon energy. The dip is the lowest clear local minimum from 390 to 750 nm, and its place is only rough.", "These are the figures of the magnetic order that is given, and can change much with that order. The plasma energy and colour can be far off if the moments are false.", "The lowest plasmon is taken as the first energy at which ε₁ rises through zero with an ε₂ under 2, or under 5 if that zero is sharp. The strongest peak of energy loss can lie far higher. Over 8 eV ε₁ often grazes zero, so the plasmon can be many eV wide, and another zero could have counted. Its energy hasn't been tested against measurement.", "The remaining notes are on the crystal's structure and ground state.", "r²SCAN puts the magnetic metals Cr, Fe and Co too low in energy beside many of their compounds, so one that has been made can seem unstable, most of all where that element is among its competing phases.", "r²SCAN can give a metal moments that are too large, or that the real one lacks, and can choose the wrong order."], "caution": "The crystal's structure or ground state is in some doubt; see the notes after the results.", "structure": {"cell": {"a": 2.942, "b": 4.034, "c": 8.215}, "sites": [["Fe", "2a", 0, 0, 0], ["Fe", "4l", 0, 0.5, 0.2437], ["Zn", "2d", 0, 0, 0.5]], "relaxed_in": "r²SCAN", "starting_structure": "a calculated one from the Materials Project"}, "values": {"unscreened_plasma_energy_of_free_electrons_eV": 4.26, "least_unscreened_plasma_energy_over_polarisations_eV": 1.56, "polarisation_of_plasmon_and_onset": "along b", "lowest_plasmon_eV": 15.69, "interband_onset_eV": null, "reflectance_percent": {"450 nm": 52, "550 nm": 59, "633 nm": 61, "650 nm": 61}, "permittivity_at_633_nm": {"ε1": -5.9, "ε2": 24}, "dip_in_reflectance": {"wavelength_nm": 420, "reflectance_percent": 48}, "interband_ε2": {"0.5 eV": 65, "0.75 eV": 54, "1 eV": 63, "1.25 eV": 36, "1.5 eV": 29, "2 eV": 23, "3 eV": 15, "5 eV": 6.6}, "plasmonic_quality_−ε1/ε2_at_633_nm": 0.24, "colour_CIELAB": {"L*": 81, "a*": 0, "b*": 7, "C*": 7}, "sunlight_absorbed_by_an_opaque_piece_percent": 37, "daylight_through_a_10_nm_film_percent": 22, "width_of_hyperbolic_range_eV": 0.15, "absorption_of_a_small_sphere_in_water_um2_per_um3": {"400 to 700 nm": 15, "700 to 1350 nm": 4.3}, "mean_interband_ε2_from_800_to_2500_nm": 49}, "ground_state": {"method": "r²SCAN", "program": "dft", "energy_above_hull_meV_per_atom": 10, "magnetic_order": "antiferromagnetic", "kind_of_order_is_decided_in_this_method": false}, "notes_on_the_results": {"notes": ["The free electrons' plasma energy is 4.26 eV (4.9 along a, 5.3 along b and 1.6 along c). The plasmon is given for light polarised along b, where the crystal conducts best. That polarisation's ε₁ first rises through zero at 2.86 eV, but with an ε₂ of 12 that is too damped to count as a plasmon. The lowest zero that is sharp, or has little loss, is the plasmon at 15.69 eV.", "For light polarised along b, the ε₂ of the transitions between bands is already over 1 at 0.3 eV, the lowest energy that is looked at, so no onset is given. A clear window, in which it stays under 1 just above the plasmon, is looked for only where the plasmon lies under 5 eV.", "At 633 nm, depending on the polarisation, it reflects 66% along a, 57% along b and 61% along c, a contrast of 9 points.", "The absorption of a small sphere of it in water has no strong, clear peak between 0.5 and 5 eV, but rises to 82 μm² per μm³ by 5 eV. The sphere's plasmon needs ε₁ near −3.5 and a small ε₂.", "From 0.3 eV, the lowest energy that is looked at, to 0.45 eV the crystal is hyperbolic: ε₁ is negative for one polarisation and positive for another, and in both larger in size than ε₂. The loss matters least at 0.32 eV, where ε is −156 + 138i along a, −206 + 136i along b and 83 + 62i along c. Its upper end is set by the positive ε₁, and just beyond it ε is 79 + 81i along c.", "The remaining notes are on the crystal's structure and ground state.", "The magnetic order is undecided, since the lowest states are too close to rank with confidence."]}, "run_times": {"this_property": ["r²SCAN single point with independent-particle optics (8 atoms, 2,116 k-points, 1,058-point k-mesh for the optics, 124 bands, k·p interpolation between the k-points, spin-polarised): 3.7 min on 16 vCPUs (AMD EPYC)."]}}